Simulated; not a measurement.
{"formula": "La2Ge3Si", "space_group": "Fmmm", "property": "relaxed structure and formation energy", "method": {"name": "r²SCAN", "program": "dft", "known_error": "On alloys and other crystals with few anions or none in our tests, it missed measured formation enthalpies by 0.05 eV per atom and volumes by 1.5% on average. Its competing phases and elements may have used any of our builds. Put on one zero, their energies agreed within 0.13 meV per atom in nine of ten, but about one magnetic run in fifty ended in another state."}, "notes": ["DFT took every step of the relaxation. No distortion of lower symmetry was looked for, except any that an order of spins or orbitals brings, so the crystal may be unstable against one.", "The hull is built from a list of measured and predicted phases of these elements, in the same method. Most of those were relaxed by a learned potential and then loosely by DFT, which in a few left the potential's cell as it was.", "The states at the Fermi level are averaged over about 0.1 eV.", "A label such as La1 counts that element's sites, in the structure's order.", "The formation energy is relative to double hcp La, diamond Ge and diamond Si."], "caution": "Some of these results are doubtful; see the notes after them.", "values": {"formation_energy_eV_per_atom": -0.692, "energy_above_hull_meV_per_atom": 62, "cohesive_energy_eV_per_atom": 4.72, "band_gap_eV": 0.0, "states_at_fermi_level_per_eV_per_atom": 0.53, "unenhanced_sommerfeld_coefficient_mJ_per_K2_per_mol_of_atoms": 1.25, "density_g_per_cm3": 6.13, "volume_Å3_per_atom": 23.67, "magnetic_order": "none", "dimensions_of_bonding": 3, "is_polar": false, "nearest_neighbours_Å": {"Ge–Si": 2.42, "La–Ge": 3.2}, "neighbours": {"La1": "8 Ge (4 at 3.20 and 4 at 3.44 Å) and 4 Si at 3.27 Å", "La2": "10 Ge (4 at 3.25, 4 at 3.28 and 2 at 3.58 Å) and 2 Si at 3.44 Å", "Ge1": "1 Si at 2.51 Å, 2 Ge at 2.54 Å and 6 La (4 at 3.20 and 2 at 3.58 Å)", "Ge2": "1 Si at 2.42 Å, 2 Ge at 2.54 and 2.67 Å and 6 La (2 at 3.25, 2 at 3.28 and 2 at 3.44 Å)", "Si": "3 Ge (2 at 2.42 and 1 at 2.51 Å) and 6 La (4 at 3.27 and 2 at 3.44 Å)"}, "lowest_mixture_of_other_formulas": [{"formula": "La3Ge5", "space_group": "Fdd2", "share_of_atoms": 0.8, "formation_energy_eV_per_atom": -0.855, "structure_is_from": "the Materials Project"}, {"formula": "LaSi2", "space_group": "I4_1/amd", "share_of_atoms": 0.1, "formation_energy_eV_per_atom": -0.705, "structure_is_from": "the Materials Project"}, {"formula": "Si", "share_of_atoms": 0.1}], "energy_above_that_mixture_meV_per_atom": 62}, "structure": {"cell": {"a": 8.15, "b": 8.702, "c": 16.017}, "sites": [["La", "8f", 0.25, 0.25, 0.25], ["La", "8h", 0, 0.2509, 0], ["Ge", "8i", 0, 0, 0.1771], ["Ge", "16n", 0.2482, 0, 0.4166], ["Si", "8i", 0, 0, 0.3335]], "relaxed_in": "r²SCAN", "before_relaxation": {"source": "a calculated one from the Alexandria database", "space_group": "Fmmm", "cell": {"a": 8.265, "b": 8.582, "c": 16.084}, "sites": [["La", "8f", 0.25, 0.25, 0.25], ["La", "8h", 0, 0.2501, 0], ["Ge", "8i", 0, 0, 0.175], ["Ge", "16n", 0.246, 0, 0.4165], ["Si", "8i", 0, 0, 0.3318]]}}, "notes_on_the_results": {"notes": ["Started from a learned potential's guess instead, DFT relaxes the crystal into another form, which isn't clearly lower.", "Another structure of this formula, one from OQMD in space group Imm2, lies 32 meV per atom below the crystal. That structure has a formation energy of −0.724 eV per atom and 23.6 Å³ per atom, and is listed with 6 atoms in its primitive cell. On its own mesh of k-points, that structure's gap is zero in r²SCAN.", "No lower state came from starting with parallel or opposed spins."]}, "run_times": {"relaxation_and_ground_state": ["The learned potential PET-MAD, first guess at the structure, which DFT may not use (12 atoms): 8 s on 4 vCPUs (Intel Xeon).", "r²SCAN single point, 15 runs (12 atoms): from 16 s (32 k-points, spin-polarised) to 50 s (128 k-points, spin-polarised, light settings) on 4 vCPUs (Intel Xeon), summing to 7.8 min.", "r²SCAN single point, 8 runs: from 12 s (24 atoms, 64 k-points, spin-polarised, light settings) to 21 s (12 atoms, 128 k-points, spin-polarised, light settings) on 16 vCPUs (Intel Xeon), summing to 2.3 min.", "r²SCAN relaxation, 4 runs (12 atoms): from 9 s (75 k-points, 5 steps) to 26 s (288 k-points, 6 steps) on 16 vCPUs (Intel Xeon), summing to 72 s.", "r²SCAN single point with band energies (12 atoms, 189 k-points, bands at 137 k-points): 20 s on 16 vCPUs (Intel Xeon).", "Together these used 94 vCPU-minutes."]}}